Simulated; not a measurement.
{"formula": "RbAmO2", "space_group": "R-3m", "property": "band gap", "method": {"name": "HSE06, without phonons or spin–orbit coupling", "program": "our DFT code", "known_error": "We have no test on such magnets, and in our tests on four magnetic dioxides of actinides HSE06 missed the measured gap by 0.3 eV on average."}, "notes": ["With americium this gap may depend on the code: in our one test, of its diiodide, VASP's was 0.4 eV narrower than our DFT code's.", "HSE06 with spin–orbit coupling isn't set up here for magnets.", "Spin–orbit coupling, which is left out, splits a partly filled f shell, and may change this gap markedly.", "The remaining notes are on the crystal's structure and ground state.", "Nearly all the compounds of Am from which the hull is built are copies of like elements' compounds, so a missing competing phase is likelier than usual.", "A partly filled 5f shell has several states in r²SCAN, and a calculation can end in one that is up to 0.1 eV per atom above the lowest, with another gap and another ranking of the magnetic orders. In our tests against measurement, r²SCAN bound trivalent americium too weakly, by about 0.8 eV for each Am atom, and tetravalent by 0.4. So it can make americium divalent where it really isn't.", "The ground state's moments on americium are the spins alone, without the orbital moments that spin–orbit coupling brings. In trivalent americium, the usual kind, the orbital moment cancels the spin, so americium may really have no moment.", "r²SCAN puts the filled 5f levels of americium too high and the empty ones too low, so the real gap may be much wider than r²SCAN's, as it was by 1.5 to 2 eV in our tests of three dioxides.", "r²SCAN can choose the wrong magnetic order, or give one to a crystal that really has none."], "caution": "The crystal's structure or ground state is in some doubt; see the notes after the results.", "structure": {"cell": {"a": 3.631, "c": 19.381}, "sites": [["Rb", "3a", 0, 0, 0], ["Am", "3b", 0, 0, 0.5], ["O", "6c", 0, 0, 0.2258]], "relaxed_in": "r²SCAN", "starting_structure": "a guess, made by putting other elements into another crystal's structure, with its cell estimated from like compounds, by learned potentials and a fit to DFT's volumes"}, "values": {"band_gap_eV": 2.18, "gap_type": "direct", "valence_top_at": "Γ", "conduction_bottom_at": "Γ", "least_direct_gap_eV": 2.18, "band_gap_with_spin_orbit_eV": null}, "ground_state": {"method": "r²SCAN", "program": "our DFT code", "energy_above_hull_meV_per_atom": 0, "band_gap_eV": 0.07, "band_gap_with_spin_orbit_eV": 0.0, "magnetic_order": "ferromagnetic", "kind_of_order_is_decided_in_this_method": false}, "notes_on_the_results": {"notes": ["Both edges belong to the majority spin.", "The remaining notes are on the crystal's structure and ground state.", "The magnetic order is undecided, since the lowest states are too close to rank with confidence."]}, "run_times": {"this_property": ["Our DFT code, HSE06 single point with band energies, 2 runs (4 atoms, 108 k-points, bands at 3 k-points, spin-polarised): 35 to 53 s each on 16 vCPUs (Intel Xeon).", "Our DFT code, PBEsol+U single point, 2 runs (4 atoms, 32 k-points, spin-polarised): 3 to 6 s each on 4 vCPUs (Intel Xeon).", "Our DFT code, PBEsol+U search for the lowest filling of the orbitals (4 atoms, 32 k-points, spin-polarised, light settings): 6 s on 4 vCPUs (Intel Xeon).", "Together these used 24 vCPU-minutes."]}}